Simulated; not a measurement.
{"formula": "C10H8BiCl3N2", "space_group": "P-1", "property": "band gap", "method": {"name": "HSE06, without phonons or spin–orbit coupling, but for the values that name the coupling", "program": "dft", "known_error": "In our tests on 150 semiconductors to which it gave 1 to 4 eV, HSE06 missed the measured gap by 0.3 eV on average, and was up to about 1 eV too narrow in ionic ones."}, "notes": ["The change that spin–orbit coupling makes to the gap is from HSE06 made self-consistent with it.", "In our tests on 16 gaps under 4 eV, HSE06 with the coupling was 0.2 eV narrower than measured on average, and it can be 1 eV narrower in an ionic crystal.", "Coordinates of k are in the reciprocal axes of the conventional cell."], "values": {"band_gap_eV": 3.46, "gap_type": "indirect, but nearly direct", "valence_top_at": "zone-boundary point k = (0.5, 0.5, 0.5)", "conduction_bottom_at": "zone-boundary point k = (0.5, 0.5, 0)", "least_direct_gap_eV": 3.48, "least_direct_gap_at": "zone-boundary point k = (0.5, 0.5, 0)", "band_gap_with_spin_orbit_eV": 3.38, "least_direct_gap_with_spin_orbit_eV": 3.41}, "structure": {"cell": {"a": 8.138, "b": 8.661, "c": 9.724, "alpha": 65.48, "beta": 87.13, "gamma": 87.79}, "sites": [["N", "2i", 0.1612, 0.1221, 0.2186], ["N", "2i", 0.2503, 0.3104, 0.7627], ["H", "2i", -0.0143, 0.2631, 0.2794], ["H", "2i", 0.0921, 0.4002, 0.8867], ["H", "2i", 0.1817, 0.4714, 0.2822], ["H", "2i", 0.2882, 0.6034, 0.8998], ["H", "2i", 0.3523, -0.0079, 0.1629], ["H", "2i", 0.3644, 0.5703, 0.3584], ["H", "2i", 0.4237, 0.2371, 0.6381], ["H", "2i", 0.434, 0.8151, 0.8355], ["Bi", "2i", 0.0373, 0.0974, 0.7629], ["C", "2i", 0.1151, 0.2536, 0.2508], ["C", "2i", 0.2142, 0.4122, 0.8332], ["C", "2i", 0.2267, 0.3686, 0.2539], ["C", "2i", 0.3205, 0.1007, 0.1881], ["C", "2i", 0.3251, 0.5257, 0.84], ["C", "2i", 0.3937, 0.3477, 0.2229], ["C", "2i", 0.3995, 0.3199, 0.6957], ["C", "2i", 0.4392, 0.2103, 0.1882], ["C", "2i", 0.4822, 0.5353, 0.772], ["C", "2i", 0.4824, 0.5709, 0.3018], ["Cl", "2i", 0.1221, 0.6871, 0.4583], ["Cl", "2i", 0.1769, 0.8241, 0.0242], ["Cl", "2i", 0.235, 0.0039, 0.6001]], "relaxed_in": "r²SCAN+rVV10", "starting_structure": "a measured one from the Crystallography Open Database"}, "ground_state": {"method": "r²SCAN+rVV10", "program": "dft", "energy_above_hull_meV_per_atom": 218, "band_gap_eV": 2.7, "band_gap_with_spin_orbit_eV": 2.64, "magnetic_order": "none"}, "run_times": {"this_property": ["HSE06 single point with band energies (48 atoms, 18 k-points, bands at 6 k-points): 33 s on 32 vCPUs (AMD EPYC).", "HSE06 single point with band energies (48 atoms, 8 k-points, bands at 2 k-points): 59 s on 16 vCPUs (AMD EPYC).", "HSE06+SOC single point with band energies (48 atoms, 8 k-points, bands at 2 k-points): 3.0 min on 32 vCPUs (AMD EPYC).", "Together these used 2.1 vCPU-hours."]}}